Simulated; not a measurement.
{"formula": "Mg3IrGa3Ge2", "space_group": "P-62m", "property": "Bader charges", "method": {"name": "r²SCAN, with Bader's analysis of the density", "program": "our DFT code", "known_error": "In our tests on over 100 crystals, our DFT code's and VASP's mean charges of an element differed by 0.01 e in the median, and by about 0.3 e at most, in perchlorates, where our DFT code's match a calculation with all the electrons."}, "notes": ["A Bader charge is not an oxidation state: in a salt it's usually smaller, and in an alloy it also counts how the atoms share the space.", "Our own script averages the atoms' charges, and gives any maximum of the density on a bond between two like atoms of a non-metal or metalloid to those atoms.", "Electrons between the atoms, as in an electride, count as an atom's unless the density has a maximum there.", "The values leave out spin–orbit coupling."], "values": {"mean_charges_e": {"Mg": 1.61, "Ir": -2.05, "Ga": 0.16, "Ge": -1.64}, "mean_basin_volumes_Å3": {"Mg": 6.3, "Ir": 27.5, "Ga": 16.9, "Ge": 30.2}}, "structure": {"cell": {"a": 6.798, "c": 3.937}, "sites": [["Mg", "3f", 0.3965, 0, 0], ["Ir", "1a", 0, 0, 0], ["Ga", "3g", 0.7554, 0, 0.5], ["Ge", "2d", "1/3", "2/3", 0.5]], "relaxed_in": "r²SCAN", "starting_structure": "a calculated one from the Alexandria database"}, "ground_state": {"method": "r²SCAN", "program": "our DFT code", "energy_above_hull_meV_per_atom": 39, "magnetic_order": "none"}, "run_times": {"this_property": ["Our DFT code, r²SCAN single point with Bader charges (9 atoms, 832 k-points): 39 s on 4 vCPUs (AMD EPYC)."]}}